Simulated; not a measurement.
{"formula": "Tl3SmHo2S6", "space_group": "C2/m", "property": "band gap", "method": {"name": "HSE06, without phonons or spin–orbit coupling, but for the values that name the coupling", "program": "our DFT code", "known_error": "In our tests on six semiconductors with 4f electrons in the core, HSE06's gap was narrower than the measured one, mostly an edge of absorption, by 0.35 eV on average and by up to 0.6."}, "notes": ["Real 4f levels can lie within the gap, and absorb light below it.", "Coordinates of k are in the reciprocal axes of the conventional cell.", "The remaining notes are on the crystal's structure and ground state.", "Sm and Ho are calculated as trivalent, with their 4f electrons held in the core, so those moments and levels are left out. Their PAW files are pslibrary's, regenerated with an added f projector that was set by agreement with VASP.", "Sm's empty 4f level may really lie below the conduction band, and narrow the gap.", "The ground state's values with spin–orbit coupling are our DFT code's without it, plus the changes that VASP finds in r²SCAN, since our DFT code can't add it with our PAW files that hold 4f electrons in the core."], "caution": "The crystal's structure or ground state is in some doubt; see the notes after the results.", "structure": {"cell": {"a": 6.935, "b": 12.009, "c": 7.804, "beta": 107.22}, "sites": [["Tl", "2a", 0, 0, 0], ["Tl", "4g", 0, 0.3346, 0], ["Sm", "2d", 0, 0.5, 0.5], ["Ho", "4h", 0, 0.1667, 0.5], ["S", "4i", 0.2261, 0, 0.6996], ["S", "8j", 0.2374, 0.3297, 0.7013]], "relaxed_in": "r²SCAN+rVV10", "starting_structure": "a calculated one from the Alexandria database"}, "values": {"band_gap_eV": 2.1, "gap_type": "indirect", "valence_top_at": "zone-boundary point k = (0, 0, 0.5)", "conduction_bottom_at": "zone-boundary point k = (0, 1, 0)", "least_direct_gap_eV": 2.54, "least_direct_gap_at": "zone-boundary point k = (0, 0, 0.5)", "band_gap_with_spin_orbit_eV": 1.98, "least_direct_gap_with_spin_orbit_eV": 2.35}, "ground_state": {"method": "r²SCAN+rVV10", "program": "our DFT code", "energy_above_hull_meV_per_atom": 2, "band_gap_eV": 1.77, "band_gap_with_spin_orbit_eV": 1.65, "magnetic_order_without_4f_moments": "none"}, "notes_on_the_results": {"notes": ["The gap with spin–orbit coupling is HSE06's, less the 0.12 eV that the coupling takes from the gap in VASP's r²SCAN on this structure. That is only an estimate, and may be too wide, since VASP's band edges weren't searched for. The least direct gap with it is estimated in the same way. The coupling can't be added in our DFT code, since our PAW files with 4f electrons in the core are only scalar-relativistic.", "The remaining notes are on the crystal's structure and ground state.", "The ground state's band edges weren't searched for again with spin–orbit coupling, so its gap with that may be too wide."]}, "run_times": {"this_property": ["Our DFT code, HSE06 single point with band energies (12 atoms, 30 k-points, bands at 4 k-points): 2.4 min on 16 vCPUs (Intel Xeon)."]}}